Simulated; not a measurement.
{"material": "amorphous Zr₂Al₂O₇", "defect": "Ce in place of Zr", "method": "These results are calculated by density functional theory, in the hybrid HSE06 unless a key names another functional. The film is modelled by 6 periodic cells, with no surface, which were chosen from 8 for a low energy and a wide gap. First the learned potential PET-MAD-S 1.6 quenched them from the melt at about 60 K/ps, with springs to keep hot anions from pairing. r²SCAN then aged each by keeping whichever of over 100 local disturbances lowered it, and r²SCAN+rVV10 relaxed it to zero stress. Plain r²SCAN then relaxed its atoms once more. Each site is a random Zr atom of a cell. The film only relaxes about the defect, and isn't melted or annealed with it, so an impurity that was there during growth may be bonded otherwise. Our plane-wave PAW DFT code relaxed each charge at fixed volume and spin, first in r²SCAN (500 eV) from distorted starts and from the neighbouring charges' structures, and then in HSE06 (450 eV) from the best of those, at Γ. Spin–orbit coupling and zero-point motion are left out. Charged cells have Kumagai and Oba's correction, and vertical levels that of Gake et al., both in our own code, with the film's dielectric constants from perturbation theory in r²SCAN, at Γ in one to three of its cells.", "known_error": "In our tests, mostly on vacancies, H and main-group guests in oxides and nitrides, a site's thermodynamic level in HSE06 moved by 0.05 eV in VASP at the same structures (root mean square), by 0.2 in a cell four times as large, and by 0.2 with 60% more starts, which moved a mean of six sites by 0.1. Most hardly moved, and a few by 1 eV or more. Those starts moved HSE06's vertical levels by 0.4 eV, and formation energies in both HSE06 and r²SCAN by 0.2, apart from two sites in Si₃N₄. Where we compared them, HSE06's gaps of such cells lay from about 1.5 eV under measured ones (SiO₂ and AlN) to about 1 over (Nb₂O₅), so whether a level near an edge is in a real film's gap isn't settled.", "check_against_measurements": "In HSE06, eleven vertical levels in amorphous oxides were 0.9 eV from measured absorption, photoemission and detrapping energies (root mean square), which misses our bar of 0.6, though an absorption also has the attraction that these leave out. The error in a change was 1.2 eV, against 2.1 for predicting none. HSE06's thermodynamic levels in two silicate glasses failed against redox potentials in melts: under 80% of pairs were in order, and changes were worse than predicting none. A melt compensates each charge and these cells don't, and the errors follow the defect's charge, by about 1 eV for each unit.", "definitions": "A level is the Fermi level at which two relaxed charges are equal in energy, whatever barrier lies between them. A vertical level keeps the atoms of its first charge, and has no attraction between electron and hole. Each method's edges are its own highest filled and lowest empty levels of the same cell with nothing added. They can be tail states, and they and the film's own traps can lie on the miscoordinated atoms that a fast quench leaves. U is the level at which a charge gains an electron less that at which it loses one. It is given only at sites where every carrier is on or beside the defect, and the spin on the Ce changes in both steps with no bond between anions made or broken, so its mean needn't be the difference of the mean levels. A carrier counts as spread if under about half of it lies in a sphere of 15 atoms' volume. So small a cell can't hold a shallow, hydrogen-like state. A state with no unpaired electron is spin-restricted. Each method has its own state of each charge, which is the lowest that it found, except that one with a spread carrier has to be 0.7 eV lower to count, and one with a carrier trapped elsewhere 0.5 eV. Charges that weren't tried can be lower, as the film itself can trap further carriers. A bond is any contact within 0.45 Å of the covalent radii's sum that no third atom bridges at over 80°. Formation energies have the Fermi level at the method's own valence edge, and exchange atoms with fcc Ce and ω-Zr. They leave out what the glass itself gained, where undoing the defect shows a gain. If the Ce held all the change, its formal valence would be the charge plus 4. An atom's spin or share is that in its Voronoi cell.", "charges_tried": ["+1", "0", "−1"], "site": "6 of 6", "place_angstrom": [4.54, 5.3, 1.92], "bonds_of_the_Zr_that_was_there_in_r2scan": "O at 2.00, O at 2.03, O at 2.04, O at 2.07, O at 2.08 Å", "the_host_cells_atoms_by_number_of_bonds_in_r2scan": {"Al": {"4": 12, "5": 7, "6": 1}, "O": {"2": 2, "3": 62, "4": 5, "5": 1}, "Zr": {"5": 2, "6": 11, "7": 6, "8": 1}}, "structure_before_relaxing_made_from_the_r2scan_host": {"lattice_angstrom": [[11.048, -0.117, -0.36], [-0.117, 11.041, 0.111], [-0.36, 0.111, 11.042]], "positions_angstrom": {"Al1": [9.02, 8.22, 4.74], "Al2": [2.65, 10.62, 2.35], "Al3": [5.67, 11.03, 6.75], "Al4": [3.94, 6.44, 6.28], "Al5": [9.62, 8.71, 8.34], "Al6": [8.91, 4.61, 0.63], "Al7": [7.13, 10.67, 3.68], "Al8": [0.46, 10.47, 6.82], "Al9": [2.37, 8.99, 0.42], "Al10": [9.7, 0.18, 9.19], "Al11": [9.42, 9.19, 0.56], "Al12": [5.94, 4.72, 7.82], "Al13": [8.61, 5.56, 3.72], "Al14": [2.95, 0.6, 6.79], "Al15": [5.96, 3.73, -0.02], "Al16": [3.17, 3.67, 6.39], "Al17": [4.29, 1.49, 4.34], "Al18": [1.43, 1.29, 10.84], "Al19": [8.94, 4.15, 6.28], "Al20": [6.25, 3.6, 3.49], "O21": [9.26, 1.82, 7.86], "O22": [4.35, 4.64, -0.03], "O23": [7.74, 8.59, 0.64], "O24": [0.22, 1.42, 3.34], "O25": [2.82, 5.28, 5.41], "O26": [0.23, 1.05, 9.61], "O27": [1.49, 5.88, 9.6], "O28": [1.78, 10.68, 0.77], "O29": [10.72, 8.59, 4.51], "O30": [8.55, 9.6, 3.78], "O31": [1.68, 7.55, 1.0], "O32": [3.62, 2.22, 7.44], "O33": [5.72, 3.59, 1.79], "O34": [7.41, 3.96, 7.15], "O35": [0.45, 3.9, 3.93], "O36": [10.13, 4.37, 7.55], "O37": [9.65, 5.37, 5.15], "O38": [1.59, 2.4, 1.07], "O39": [5.91, 9.32, 3.54], "O40": [2.02, 10.0, 6.14], "O41": [4.87, 10.57, 10.47], "O42": [3.09, 2.7, 4.82], "O43": [5.23, 8.0, 10.44], "O44": [5.68, 3.58, 9.15], "O45": [5.26, 7.21, 1.98], "O46": [4.41, 4.82, 7.06], "O47": [6.75, -0.06, 1.81], "O48": [1.39, 3.78, 6.79], "O49": [5.86, 2.08, 4.12], "O50": [8.96, 2.95, 1.48], "O51": [6.36, 1.15, 7.88], "O52": [6.65, 2.02, -0.24], "O53": [7.15, 5.06, 0.29], "O54": [8.7, 8.13, 6.46], "O55": [7.9, 3.97, 3.88], "O56": [1.0, 6.65, 3.8], "O57": [8.74, 3.92, 9.99], "O58": [5.43, 5.19, 3.74], "O59": [5.74, 6.82, 6.0], "O60": [4.36, 0.34, 5.65], "O61": [9.51, 10.76, 1.37], "O62": [3.49, 7.51, 7.73], "O63": [1.48, 9.86, 3.4], "O64": [1.16, 7.09, 6.46], "O65": [2.97, 2.02, 10.27], "O66": [9.52, 2.61, 5.52], "O67": [2.39, 8.85, 9.79], "O68": [6.97, 10.97, 5.52], "O69": [7.81, 7.06, 4.05], "O70": [10.34, 8.38, 1.8], "O71": [2.74, 4.47, 2.14], "O72": [0.64, 3.54, 9.71], "O73": [1.23, 1.02, 7.15], "O74": [7.97, 8.18, 8.98], "O75": [3.69, 7.66, 4.8], "O76": [0.21, 9.27, 8.04], "O77": [6.46, 6.23, 8.55], "O78": [0.48, 5.0, 0.7], "O79": [8.52, 1.05, 3.35], "O80": [5.72, 9.39, 7.47], "O81": [10.39, -0.08, 5.23], "O82": [10.4, 7.07, 8.55], "O83": [3.71, 9.41, 1.6], "O84": [3.69, 10.89, 8.27], "O85": [8.41, 0.96, 10.11], "O86": [9.07, 6.34, 10.84], "O87": [3.33, 1.05, 2.92], "O88": [9.8, 9.58, 10.03], "O89": [9.45, 5.4, 2.22], "O90": [9.04, 10.43, 7.76], "Zr91": [1.86, 2.72, 3.06], "Zr92": [5.63, 7.43, 3.99], "Zr93": [5.73, 9.27, 1.1], "Zr94": [1.75, 8.39, 4.85], "Zr95": [8.14, 1.14, 1.0], "Zr96": [4.26, 9.05, 9.01], "Zr97": [6.95, 7.81, 7.28], "Zr98": [9.71, 2.69, 3.41], "Zr99": [2.29, 4.18, 0.01], "Zr100": [0.23, 2.64, 8.04], "Zr101": [0.19, 6.7, 1.95], "Zr102": [4.57, 1.44, 9.24], "Zr103": [10.38, 5.26, 9.42], "Zr104": [7.62, 2.53, 8.98], "Zr105": [0.82, 5.32, 5.46], "Zr106": [10.43, 10.3, 3.2], "Zr107": [8.82, 0.69, 6.12], "Zr108": [1.4, 7.54, 8.45], "Zr109": [7.1, 7.05, 10.41], "Ce110": [4.54, 5.3, 1.92]}}, "gap_in_hse06_ev": 5.43, "gap_in_r2scan_ev": 4.22, "levels": [{"charges": "+1/0", "above_valence_edge_in_hse06_ev": 0.66, "below_conduction_edge_in_hse06_ev": 4.78, "above_valence_edge_in_r2scan_ev": 0.01, "notes_on_hse06": ["Here the spin changes on the atoms beside the Ce, and hardly on the Ce itself."]}, {"charges": "0/−1", "above_valence_edge_in_hse06_ev": 2.5, "below_conduction_edge_in_hse06_ev": 2.93, "above_valence_edge_in_r2scan_ev": 2.07}], "vertical_levels": [{"from_charge": "+1", "to_charge": "0", "above_valence_edge_in_hse06_ev": 2.43, "below_conduction_edge_in_hse06_ev": 3.01}, {"from_charge": "0", "to_charge": "−1", "above_valence_edge_in_hse06_ev": 4.22, "below_conduction_edge_in_hse06_ev": 1.21}, {"from_charge": "−1", "to_charge": "0", "above_valence_edge_in_hse06_ev": 1.12, "below_conduction_edge_in_hse06_ev": 4.32}], "states_in_hse06": [{"charge": "+1", "unpaired_electrons": 1, "carriers": "on or beside the defect", "lowest_of_the_charges_tried_at_fermi_levels": "below 0.66 eV", "formation_energy_in_r2scan_ev": 0.56, "correction_included_in_hse06_ev": 0.22, "bonds_of_the_added_Ce": "O at 2.03, O at 2.26, O at 2.33, O at 2.34, O at 2.42, O at 2.48, O at 2.50 Å", "atoms_with_most_spin": [{"atom": "O45", "spin": 0.76, "from_the_added_atom_angstrom": 2.5, "bonds": "Zr at 2.15, Zr at 2.31, Ce at 2.50 Å"}, {"atom": "O83", "spin": 0.15, "from_the_added_atom_angstrom": 3.7, "bonds": "Al at 1.79, Al at 1.84, Zr at 2.09 Å"}], "other_minima": [{"uncorrected_energy_over_this_in_hse06_ev": -0.14, "unpaired_electrons": 1, "carriers": "some trapped elsewhere in the film"}, {"uncorrected_energy_over_this_in_hse06_ev": 0.07, "unpaired_electrons": 1}, {"uncorrected_energy_over_this_in_hse06_ev": 0.18, "unpaired_electrons": 1, "carriers": "some trapped elsewhere in the film"}], "unpaired_electrons_tried_in_either_method": [1], "starts": {"HSE06": 4, "r²SCAN": 15}, "largest_force_ev_per_angstrom": 0.041, "relaxed_positions_of_atoms_that_moved_over_0.15_angstrom": {"Al9": [2.48, 8.82, 0.48], "Al14": [2.96, 0.73, 6.7], "Al18": [1.42, 1.13, 10.84], "Al20": [6.19, 3.76, 3.27], "O22": [4.3, 4.37, 0.15], "O24": [0.06, 1.31, 3.37], "O25": [2.9, 5.14, 5.13], "O28": [1.88, 10.52, 0.76], "O29": [10.73, 8.44, 4.38], "O31": [1.95, 7.39, 1.31], "O33": [6.37, 3.0, 1.71], "O35": [0.38, 3.77, 3.99], "O38": [1.55, 2.19, 1.11], "O39": [5.97, 9.32, 3.89], "O42": [2.79, 2.37, 4.99], "O43": [5.3, 8.06, 10.26], "O45": [5.03, 7.49, 1.99], "O49": [5.45, 2.7, 4.37], "O50": [9.1, 2.95, 1.45], "O52": [6.52, 1.92, -0.43], "O56": [1.1, 6.49, 3.66], "O58": [5.39, 5.41, 3.29], "O61": [9.34, 10.81, 1.45], "O62": [3.49, 7.59, 7.58], "O64": [1.25, 6.97, 6.38], "O67": [2.42, 8.69, 9.84], "O70": [10.4, 8.46, 1.65], "O71": [2.67, 4.11, 2.3], "O75": [3.62, 7.52, 4.59], "O78": [0.65, 5.07, 0.7], "O79": [8.29, 1.15, 3.31], "Zr91": [1.71, 2.46, 3.13], "Zr92": [5.86, 7.44, 3.97], "Zr93": [5.78, 9.35, 0.84], "Zr95": [7.88, 1.32, 1.06], "Zr96": [4.2, 9.11, 8.88], "Zr99": [2.41, 3.91, 0.12], "Zr101": [0.05, 6.7, 1.82], "Ce110": [3.24, 5.98, 2.88]}}, {"charge": "0", "unpaired_electrons": 0, "lowest_of_the_charges_tried_at_fermi_levels": "above 0.66 eV and below 2.50 eV", "formation_energy_in_r2scan_ev": 0.57, "bonds_of_the_added_Ce": "O at 2.12, O at 2.13, O at 2.18, O at 2.20, O at 2.30, O at 3.06 Å", "other_minima": [{"uncorrected_energy_over_this_in_hse06_ev": 0.12, "unpaired_electrons": 0}], "unpaired_electrons_tried_in_either_method": [0], "starts": {"HSE06": 2, "r²SCAN": 12}, "largest_force_ev_per_angstrom": 0.013, "relaxed_positions_of_atoms_that_moved_over_0.15_angstrom": {"Al9": [2.46, 8.88, 0.49], "O31": [1.96, 7.38, 1.18], "O39": [5.92, 9.45, 3.9], "O45": [5.51, 7.43, 2.0], "O49": [5.77, 2.24, 4.16], "O58": [5.39, 5.34, 3.72], "O68": [7.02, 11.13, 5.57], "O71": [2.64, 4.31, 2.12], "Zr92": [5.7, 7.56, 4.05], "Zr93": [5.79, 9.31, 0.97], "Zr99": [2.26, 4.02, 0.02], "Ce110": [4.33, 5.59, 1.9]}}, {"charge": "−1", "unpaired_electrons": 1, "carriers": "on or beside the defect", "lowest_of_the_charges_tried_at_fermi_levels": "above 2.50 eV", "formation_energy_in_r2scan_ev": 2.64, "correction_included_in_hse06_ev": -0.01, "bonds_of_the_added_Ce": "O at 2.21, O at 2.32, O at 2.49, O at 2.53, O at 2.56, O at 2.65, O at 2.88, O at 2.94 Å", "atoms_with_most_spin": [{"atom": "Ce110", "spin": 0.99}], "unpaired_electrons_tried_in_either_method": [1], "starts": {"HSE06": 1, "r²SCAN": 9}, "largest_force_ev_per_angstrom": 0.029, "relaxed_positions_of_atoms_that_moved_over_0.15_angstrom": {"Al10": [9.58, 0.28, 9.2], "Al11": [9.33, 9.32, 0.53], "Al14": [2.95, 0.74, 6.72], "Al15": [5.93, 3.74, 0.14], "Al18": [1.35, 1.14, 10.82], "Al20": [6.23, 3.72, 3.32], "O22": [4.29, 4.42, 0.22], "O24": [0.06, 1.3, 3.39], "O25": [2.89, 5.16, 5.2], "O27": [1.49, 5.91, 9.42], "O29": [10.75, 8.48, 4.39], "O31": [1.85, 7.47, 1.15], "O33": [6.39, 3.01, 1.73], "O35": [0.38, 3.77, 3.98], "O38": [1.47, 2.15, 1.11], "O39": [5.99, 9.33, 4.03], "O42": [2.83, 2.4, 5.01], "O43": [5.27, 8.03, 10.27], "O45": [5.41, 7.52, 1.97], "O47": [6.66, -0.19, 1.87], "O49": [5.58, 2.52, 4.32], "O52": [6.49, 1.91, -0.4], "O56": [1.1, 6.54, 3.62], "O58": [5.48, 5.33, 3.44], "O61": [9.32, 10.82, 1.45], "O62": [3.49, 7.58, 7.56], "O68": [7.0, 11.16, 5.56], "O69": [7.97, 7.06, 4.0], "O70": [10.37, 8.47, 1.66], "O71": [2.66, 4.01, 2.29], "O75": [3.66, 7.53, 4.58], "O78": [0.7, 5.07, 0.69], "O79": [8.29, 1.14, 3.34], "Zr91": [1.74, 2.48, 3.15], "Zr92": [5.9, 7.42, 3.92], "Zr93": [5.74, 9.25, 0.94], "Zr95": [7.85, 1.3, 1.08], "Zr99": [2.41, 3.82, 0.2], "Zr101": [0.08, 6.72, 1.82], "Ce110": [3.47, 6.05, 2.53]}}]}